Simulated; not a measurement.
{"formula": "PbDyAgCl6", "space_group": "P-31c", "property": "refractive index and optical absorption", "method": {"name": "r²SCAN+rVV10 by independent particles, moved to HSE06's gap, without excitons, local fields, phonons or spin–orbit coupling", "program": "our DFT code", "known_error": "We have no test with 4f electrons held in the core, and in our tests on 54 other crystals with direct gaps over 1.2 eV, it missed the refractive index measured below the gap by 3% on average."}, "notes": ["If p, d or f levels of Pb form a band edge, spin–orbit coupling mixes them, which can brighten a weak or forbidden transition, though not one that parity forbids. The 4f electrons of Dy are held in the core, so every transition from or to them is missing, and the real crystal can absorb light below these onsets.", "The onsets share the error of HSE06's gap. In our tests on ten halides of Tl or Pb, HSE06 without spin–orbit coupling missed the measured gap by 0.3 eV on average, either way.", "In our tests on five halides of Tl or Pb, HSE06's gap with the coupling was 0.4 to 1.0 eV narrower than the measured one.", "The remaining notes are on the crystal's structure and ground state.", "Dy is calculated as trivalent, with its 4f electrons held in the core, so their moment and levels are left out. Its PAW file is pslibrary's, regenerated with an added f projector that was set by agreement with VASP.", "r²SCAN+rVV10 puts Cu's and Ag's filled d levels too high, so such a compound's gap is typically 1 to 2 eV too narrow, and can close.", "With spin–orbit coupling a gap in r²SCAN+rVV10 is usually too narrow, so it needn't be nearer the real one than the gap without.", "The ground state's values with spin–orbit coupling are our DFT code's without it, plus the changes that VASP finds in r²SCAN, since our DFT code can't add it with our PAW files that hold 4f electrons in the core."], "caution": "Some of these results are doubtful; see the notes after them.", "structure": {"cell": {"a": 6.807, "c": 12.516}, "sites": [["Ag", "2c", "1/3", "2/3", 0.25], ["Pb", "2b", 0, 0, 0], ["Dy", "2d", "2/3", "1/3", 0.25], ["Cl", "12i", 0.0102, 0.357, 0.6284]], "relaxed_in": "r²SCAN+rVV10", "starting_structure": "a calculated one from the Alexandria database"}, "values": {"refractive_index_at_long_wavelengths": 1.91, "electronic_permittivity": 3.63, "refractive_index_at_589_nm": 1.96, "refractive_index_at_589_nm_by_polarisation": {"across c": 1.96, "along c": 1.95}, "birefringence_at_long_wavelengths": 0.008, "birefringence_at_589_nm": 0.007, "abbe_number": 26, "onset_of_direct_absorption_at_1_per_μm_eV": 4.52, "onset_above_band_gap_eV": 0.13, "onset_of_direct_absorption_at_10_per_μm_eV": 4.62, "direct_absorption_at_589_nm_per_μm": 0, "efficiency_of_an_ideal_solar_cell_0.5_μm_thick_by_direct_absorption_percent": 0.0}, "ground_state": {"method": "r²SCAN+rVV10", "program": "our DFT code", "energy_above_hull_meV_per_atom": 39, "magnetic_order_without_4f_moments": "none"}, "notes_on_the_results": {"notes": ["Every transition is moved up by 0.87 eV, which makes the least direct gap 4.52 eV, as in HSE06. The band gap in HSE06 is 4.39 eV, and without phonons nothing is absorbed between the two.", "The transition across r²SCAN+rVV10's least direct gap, at M, is weak: its Kane energy 2|p|²/m is 0.29 eV, as a mean over polarisations (0.43 across c and 0.00 along c). The first transition at that point whose mean Kane energy is 1 eV or more lies 1.31 eV higher.", "The polarisations' onsets lie close together: their spread, from where one reaches 1 per μm to where all do, is 0.06 eV.", "Up to 12 eV, the mean ε₂, smoothed by 0.1 eV, has peaks of 2.4 at 5.0 eV, 4.7 at 7.2 eV and 3.8 at 10.7 eV.", "Spin–orbit coupling, which is left out, narrows the least direct gap by an estimated 0.80 eV, and may move the onsets by as much.", "The remaining notes are on the crystal's structure and ground state.", "The ground state's band edges weren't searched for again with spin–orbit coupling, so its gap with that may be too wide."]}, "run_times": {"this_property": ["Our DFT code, HSE06 single point with band energies (18 atoms, 12 k-points, bands at 4 k-points): 2.2 min on 16 vCPUs (Intel Xeon).", "Our DFT code, r²SCAN+rVV10 single point with independent-particle optics (18 atoms, 48 k-points, 186 bands, k·p interpolation between the k-points): 2.4 min on 4 vCPUs (Intel Xeon).", "Our DFT code, r²SCAN+rVV10 single point with independent-particle optics (18 atoms, 48 k-points, 1 k-point for the optics, 54 empty bands): 67 s on 4 vCPUs (Intel Xeon).", "Together these used 49 vCPU-minutes."]}}